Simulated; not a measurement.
{"formula": "BiReO4(OH)2", "space_group": "P1", "property": "refractive index and optical absorption", "method": {"name": "r²SCAN by independent particles, moved to HSE06's gap, without excitons, local fields, phonons or spin–orbit coupling", "program": "dft", "known_error": "In our tests on 54 crystals with direct gaps over 1.2 eV, it missed the refractive index measured below the gap by 3% on average, while Abbe numbers were about a quarter too high, and absorption near the edge was often only half the measured."}, "notes": ["If p, d or f levels of Bi and Re form a band edge, spin–orbit coupling mixes them, which can shrink the spread between polarisations.", "The onsets share the error of HSE06's gap. In our tests on 25 oxides of early transition metals to which it gave 2 to 4 eV, HSE06 missed the measured gap, mostly an edge of absorption, by 0.4 eV on average, and was usually too wide.", "Coordinates of k are in the reciprocal axes of the conventional cell.", "The remaining notes are on the crystal's structure and ground state.", "With spin–orbit coupling a gap in r²SCAN is usually too narrow, so it needn't be nearer the real one than the gap without."], "caution": "Some of these results are doubtful; see the notes after them.", "structure": {"cell": {"a": 5.257, "b": 4.945, "c": 5.926, "alpha": 61.72, "beta": 65.86, "gamma": 63.48}, "sites": [["Bi", "1a", 0, 0, 0], ["Re", "1a", 0.5044, 0.5018, 0.5104], ["O", "1a", 0.0731, 0.72, 0.7663], ["O", "1a", 0.2379, 0.5565, 0.2899], ["O", "1a", 0.3779, 0.1413, 0.7279], ["O", "1a", 0.4545, 0.91, 0.3003], ["O", "1a", 0.6559, 0.4817, 0.7338], ["O", "1a", 0.8179, 0.3141, 0.316], ["H", "1a", 0.2417, 0.3493, 0.3055], ["H", "1a", 0.898, 0.7685, 0.7178]], "relaxed_in": "r²SCAN", "starting_structure": "a calculated one from the Alexandria database"}, "values": {"refractive_index_at_long_wavelengths": 2.25, "electronic_permittivity": 5.06, "refractive_index_at_589_nm": 2.36, "refractive_index_at_589_nm_by_polarisation": {"nearly perpendicular to the bc plane": 2.21, "at 31° from b": 2.38, "at 58° from c": 2.49}, "birefringence_at_long_wavelengths": 0.234, "birefringence_at_589_nm": 0.279, "abbe_number": 14, "onset_of_direct_absorption_at_1_per_μm_eV": 3.48, "onset_above_band_gap_eV": 0.03, "onset_of_direct_absorption_at_10_per_μm_eV": 3.73, "direct_absorption_at_589_nm_per_μm": 0, "efficiency_of_an_ideal_solar_cell_0.5_μm_thick_by_direct_absorption_percent": 1.3}, "ground_state": {"method": "r²SCAN", "program": "dft", "energy_above_hull_meV_per_atom": 32, "magnetic_order": "none"}, "notes_on_the_results": {"notes": ["Every transition is moved up by 0.80 eV, which makes the least direct gap 3.48 eV, as in HSE06. The band gap in HSE06 is 3.45 eV, and without phonons nothing is absorbed between the two.", "The transition across r²SCAN's least direct gap, at a point near k = (0.43, −0.07, 0.06), is allowed: its Kane energy 2|p|²/m is 1.02 eV, as a mean over polarisations.", "Some polarisation reaches 1 per μm at 3.48 eV, and at 3.61 eV all of them do, a spread of 0.13 eV. The first polarisation lies at 17° from c and the last at 54° from a, 88° apart.", "Up to 10 eV, the mean ε₂, smoothed by 0.1 eV, has peaks of 4.3 at 4.0 eV, 7.6 at 4.9 eV and 6.0 at 7.5 eV.", "Spin–orbit coupling, which is left out, narrows the least direct gap by 0.34 eV, and may move the onsets by as much. A solar cell's efficiency could be far from this one.", "The remaining notes are on the crystal's structure and ground state.", "Without spin–orbit coupling, a wide gap in r²SCAN of an oxide of Bi is typically within about 10% of the measured edge of absorption."]}, "run_times": {"this_property": ["HSE06 single point with band energies (10 atoms, 80 k-points, bands at 7 k-points): 9 s on 16 vCPUs (AMD EPYC).", "r²SCAN single point with independent-particle optics (10 atoms, 168 k-points, 84-point k-mesh for the optics, 67 bands, k·p interpolation between the k-points): 26 s on 4 vCPUs (AMD EPYC).", "r²SCAN single point with independent-particle optics (10 atoms, 168 k-points, 1 k-point for the optics, 21 empty bands): 17 s on 4 vCPUs (AMD EPYC).", "Together these used 5.3 vCPU-minutes."]}}